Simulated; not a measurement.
{"formula": "Ba3TeS2", "space_group": "P-3m1", "property": "band gap", "method": {"name": "HSE06, without phonons or spin–orbit coupling, but for the values that name the coupling", "program": "dft", "known_error": "In our tests on 150 semiconductors to which it gave 1 to 4 eV, HSE06 missed the measured gap by 0.3 eV on average, and was up to about 1 eV too narrow in ionic ones."}, "notes": ["The change that spin–orbit coupling makes to the gap is from HSE06 made self-consistent with it.", "In our tests on 16 gaps under 4 eV, HSE06 with the coupling was 0.2 eV narrower than measured on average, and it can be 1 eV narrower in an ionic crystal."], "values": {"band_gap_eV": 2.29, "gap_type": "indirect", "valence_top_at": "Γ", "conduction_bottom_at": "M", "least_direct_gap_eV": 2.64, "least_direct_gap_at": "M", "band_gap_with_spin_orbit_eV": 2.04, "least_direct_gap_with_spin_orbit_eV": 2.53}, "structure": {"cell": {"a": 4.654, "c": 11.467}, "sites": [["Ba", "1a", 0, 0, 0], ["Ba", "2d", "1/3", "2/3", 0.3124], ["Te", "1b", 0, 0, 0.5], ["S", "2d", "1/3", "2/3", 0.8436]], "relaxed_in": "r²SCAN+rVV10", "starting_structure": "a calculated one from the Open Quantum Materials Database"}, "ground_state": {"method": "r²SCAN+rVV10", "program": "dft", "energy_above_hull_meV_per_atom": 27, "band_gap_eV": 1.82, "band_gap_with_spin_orbit_eV": 1.59, "magnetic_order": "none"}, "run_times": {"this_property": ["HSE06 single point with band energies (6 atoms, 50 k-points, bands at 2 k-points): 13 s on 16 vCPUs (AMD EPYC).", "HSE06 single point (6 atoms, 36 k-points): 8 s on 16 vCPUs (AMD EPYC).", "HSE06+SOC single point (6 atoms, 36 k-points): 32 s on 16 vCPUs (AMD EPYC).", "Together these used 14 vCPU-minutes."]}}